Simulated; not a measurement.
{"formula": "KSrFeF6", "space_group": "P312", "property": "magnetic ground state among collinear orders", "method": {"name": "r²SCAN+U (U = 2.5 eV on Fe)", "program": "dft", "known_error": "On oxides and halides with a U in our tests, it told rightly whether a magnet has a net moment or is an antiferromagnet in 158 of 184, missed measured ordered moments by 0.3 μB on average, and gave an order to 10 of 11 that really have none. Its competing phases and elements may have used any of our builds. Put on one zero, their energies agreed within 0.13 meV per atom in nine of ten, but about one magnetic run in fifty ended in another state."}, "notes": ["The moments are spins alone, and a site's is that within a sphere whose radius is about 0.4 of its atom's shortest bond.", "In our tests on five chlorides and bromides, the gap in r²SCAN with a U was up to 1.5 eV too narrow. We have tested no fluoride, whose gap may be several eV too narrow."], "caution": "Some of these results are doubtful; see the notes after them.", "values": {"magnetic_order": "antiferromagnetic", "kind_of_order_is_decided_in_this_method": false, "net_moment_μB_per_formula_unit": 0.0, "site_moments_μB": {"Fe": [4.11, -4.11], "F": [0.09, -0.09]}, "list_of_orders": [{"order": "the ground state's order (spins opposed in all of the Fe–Fe pairs at 4.99 Å and none at 5.85 Å)", "energy_meV_per_magnetic_atom": -0.4}, {"order": "spins opposed in none of the Fe–Fe pairs at 4.99 Å and 2/3 at 5.85 Å", "energy_meV_per_magnetic_atom": -0.2}, {"order": "spins opposed in all of the Fe–Fe pairs at 4.99 Å and 2/3 at 5.85 Å", "energy_meV_per_magnetic_atom": -0.2}, {"order": "parallel spins", "energy_meV_per_magnetic_atom": 0}]}, "structure": {"cell": {"a": 5.854, "c": 4.993}, "sites": [["K", "1a", 0, 0, 0], ["Sr", "1d", "1/3", "2/3", 0.5], ["Fe", "1e", "2/3", "1/3", 0], ["F", "6l", 0.4095, 0.0457, 0.7755]], "relaxed_in": "r²SCAN+U (U = 2.5 eV on Fe)", "starting_structure": "a calculated one from the Alexandria database"}, "ground_state": {"method": "r²SCAN+U", "program": "dft", "energy_above_hull_meV_per_atom": 82}, "notes_on_the_results": {"notes": ["By their coarse meshes of k-points, the list's energies can be several meV off.", "The lowest orders that were compared lie within 1 meV per magnetic atom of each other, so in this method the crystal would order only below about 10 K, if at all, unless other pairs of spins couple more strongly.", "The magnetic order is undecided, since the lowest states are too close to rank with confidence. One of them has a net moment of 5.0 μB per formula unit, and the values are for another. Spins are opposed in all of the Fe–Fe pairs at 4.99 Å and in none at 5.85 Å. The spins form alternating (001) layers, 5.0 Å apart.", "This is the lowest state found from five collinear starts. The list's distances and energies, per Fe, are from rougher runs with fewer k-points, on the structure relaxed from parallel spins. With the full k-points, and relaxed only where that promised a gain, this state lies 0.4 meV per Fe below parallel spins. Relaxing this order promised next to no gain, so its structure is the one to which the parallel start relaxed. The gap depends on the order: in r²SCAN+U and on the same k-points, another state, with a net moment of 5.0 μB per formula unit, has a gap that is 0.12 eV narrower. The list leaves out the state without moments, which lies at +3517."]}}